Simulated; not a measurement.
{"what": "The passage of one Ru atom through monolayer 1H-MoS₂ with two neighbouring S vacancies in the upper face.", "series": ["Metals through monolayer 1H-MoS₂ with two neighbouring S vacancies in the upper face (the metal changes)", "Ru through openings in monolayer 1H-MoS₂ (the opening changes)"], "method": "Plane-wave PAW DFT in our DFT code, with a smooth cutoff about 450 eV, Gaussian smearing of 0.01 eV, a dipole correction and a search for lower electronic states at each minimum and top. Structures, and every value that names no other method, are from r²SCAN+rVV10 on Γ alone, at its own lattice constant. The values of HSE06+rVV10, rev-vdW-DF2, RPBE are single points at those structures, and not their own minima or saddles. HSE06's rVV10 has our DFT code's own fitted damping. RPBE has no dispersion. Each value under energies includes the change that r²SCAN+rVV10 gave on a Γ-centred 3×3 k-mesh. The periodic cell is neutral, with one guest, and the sheet free-standing, with no substrate, metal film or field. Energies are static, with no zero-point or thermal terms, and with collinear spin and no spin–orbit coupling.", "search": "The learned potential PET-MAD-S 1.6 proposed the structures: it dropped the atom on up to ten spots of each face (or of one, where they're alike) and put it at 16 random places in the sheet, all within 2.3 Å of the defect's middle, and relaxed 14 ways through, of which 2 had their minima relaxed in DFT. The minima and tops given here were then relaxed in r²SCAN+rVV10, with every atom free and the cell fixed, the tops by a climbing elastic band. The atom was also dropped into the widest channel in r²SCAN+rVV10 itself. The path is the lowest over all those hops, which may be joined through copies by symmetry. Hops that looked far lower than the highest weren't climbed. No path was tried on which the atom stays behind in place of one of the sheet's, so a lower route may exist.", "lab_check": "The barriers are unchecked, as we found no measured one for a metal's passage through a known opening. Against related measurements, mostly on supported sheets or bulk crystals, r²SCAN+rVV10 missed two of our marks. Taking a top under the free atom's energy plus 0.3 eV as passable, it gave 4 of 5 reported outcomes (3 of them inferred with DFT's help), but not the only one that was blocked, Au at bilayer silica. For K on graphene it gave a binding 46% (0.46 eV) stronger, and a height just over 7% lower, than those on graphite, against marks of 25% and 7%. It met our marks on 6 bond lengths in graphene's holes (1.2% off on average; 4 are EXAFS fits of N-doped carbon powders) and on adatoms' sites and magnetism (5 of 6 right, but not Co's site).", "known_errors": "The search can miss a lower path or minimum. A second one, with other random starts and twice the effort, moved 5 of 58 random cases' barriers by over 0.1 eV: one down by 0.4 eV (53%), and four up by 8 to 14%. Another learned potential led DFT to a barrier over 0.1 eV lower in 2 of 27 (by 4 to 5%), and to such a deeper minimum in 1 of 28 (by 7% of its binding). Cells about twice as large moved 10 barriers by 0.05 eV on average (1.5% of their mean, but 45% of the smallest), and their binding energies by up to 7%, though the cases that depend most on the k-mesh weren't among them. In 4 cases VASP, on the same structures, differed by up to 0.02 eV in the barrier (at most 8%) and up to 0.13 eV in the binding energy (29% of that one).", "definitions": "A minimum counts if the guest has pulled none of the sheet's atoms from its place and lies within 3.1 Å of the defect's axis, or else only where no other was found. A landing is the lowest such one that an atom dropped from that side relaxed into, which can lie within the sheet, or at which the proposed paths stopped at over 2.1 Å from the middle on that side, if the way from there has the same top. A barrier is the path's top over that landing, so it leaves out the energy to get away again afterwards. The binding energy is the free atom's and the empty sheet's, less that of the deepest minimum that counts, which needn't lie on the path. A height is over the sheet's middle plane, as that lies about the atom. The solid metal is hcp Ru.", "empty_sheet": {"cell": "Mo27S52", "unstrained_lattice_constant_A": 3.172, "faces_are_alike": false, "widest_straight_channel_radius_to_the_nuclei_A": 1.65, "cell_moment_muB": {"r²SCAN+rVV10": 0.0, "HSE06+rVV10": 0.0, "rev-vdW-DF2": 0.0, "RPBE": 0.0}, "highest_filled_and_lowest_empty_level_from_the_upper_vacuum_eV": {"r²SCAN+rVV10": [-6.02, -4.98], "HSE06+rVV10": [-6.29, -4.82]}, "about": "This is the lowest form that was found from starts near the plain cut. One whose atoms have hopped to other sites could be lower.", "largest_move_as_the_opening_relaxed_A": 0.29}, "free_atom_moment_muB": {"r²SCAN+rVV10": 4.0, "HSE06+rVV10": 4.0, "rev-vdW-DF2": 4.0, "RPBE": 4.0}, "outcome": "On the way from below the atom meets a trap, out of which it has to climb about 1.3 eV in r²SCAN+rVV10, more than the barrier from that side.", "energies": {"barrier_from_above_eV": {"r²SCAN+rVV10": 3.05, "HSE06+rVV10": 3.26, "rev-vdW-DF2": 2.79, "RPBE": 2.85}, "barrier_from_below_eV": {"r²SCAN+rVV10": 1.0, "HSE06+rVV10": 1.23, "rev-vdW-DF2": 0.89, "RPBE": 1.04}, "binding_energy_eV": {"r²SCAN+rVV10": 5.11, "HSE06+rVV10": 4.8, "rev-vdW-DF2": 5.33, "RPBE": 4.31}, "top_over_the_free_atom_eV": {"r²SCAN+rVV10": -2.06, "HSE06+rVV10": -1.54, "rev-vdW-DF2": -2.54, "RPBE": -1.45}, "deepest_minimum_over_the_solid_metal_eV": {"r²SCAN+rVV10": 1.56}, "top_over_the_solid_metal_eV": {"r²SCAN+rVV10": 4.61}, "deepest_minimum_over_an_adatom_on_the_perfect_sheet_eV": {"r²SCAN+rVV10": -2.26, "HSE06+rVV10": -2.31, "rev-vdW-DF2": -2.13, "RPBE": -2.05}, "top_over_an_adatom_on_the_perfect_sheet_eV": {"r²SCAN+rVV10": 0.79, "HSE06+rVV10": 0.95, "rev-vdW-DF2": 0.66, "RPBE": 0.81}}, "agreement": {"barrier_from_above": "The 4 functionals span 0.47 eV (15% of r²SCAN+rVV10's value), and agree on the sign.", "binding_energy": "The 4 functionals span 1.02 eV (20% of r²SCAN+rVV10's value), and agree on the sign.", "top_over_the_free_atom": "The 4 functionals span 1.09 eV (53% of r²SCAN+rVV10's value), and agree on the sign."}, "rates": {"about": "log₁₀ of the passages a second of an atom at the upper landing, by Arrhenius's law with an assumed, and not calculated, attempt frequency of 10¹³ per second. It leaves out getting away on the far side, and the atom's leaving by easier ways.", "at_100_C": {"r²SCAN+rVV10": -28.2, "HSE06+rVV10": -31.0, "rev-vdW-DF2": -24.7, "RPBE": -25.5, "spread_in_decades": 6.3}, "at_400_C": {"r²SCAN+rVV10": -9.8, "HSE06+rVV10": -11.4, "rev-vdW-DF2": -7.9, "RPBE": -8.3, "spread_in_decades": 3.5}}, "landing_from_above": {"height_A": 1.91, "nearest_neighbours_A": {"Mo": [2.48, 2.63, 2.83], "S": [2.59, 2.69]}, "guest_hirshfeld_moment_muB": 1.83, "guest_bader_charge_e": 0.12, "largest_move_of_a_sheet_atom_A": 0.14, "cell_moment_muB": {"r²SCAN+rVV10": 2.0, "HSE06+rVV10": 2.0, "rev-vdW-DF2": 2.0, "RPBE": 2.0}, "highest_filled_and_lowest_empty_level_from_the_upper_vacuum_eV": {"r²SCAN+rVV10": [-5.48, -4.76], "HSE06+rVV10": [-5.77, -4.53]}}, "landing_from_below": {"height_A": -2.83, "nearest_neighbours_A": {"S": [2.24, 2.26, 2.27], "Mo": [2.82]}, "guest_hirshfeld_moment_muB": 1.62, "guest_bader_charge_e": 0.48, "largest_move_of_a_sheet_atom_A": 0.08, "cell_moment_muB": {"r²SCAN+rVV10": 2.0, "HSE06+rVV10": 2.0, "rev-vdW-DF2": 2.0, "RPBE": 2.0}, "highest_filled_and_lowest_empty_level_from_the_upper_vacuum_eV": {"r²SCAN+rVV10": [-5.48, -5.1], "HSE06+rVV10": [-5.73, -4.85]}}, "top_of_the_path": {"height_A": -2.02, "nearest_neighbours_A": {"S": [2.19, 2.23, 2.35], "Mo": [2.24]}, "guest_hirshfeld_moment_muB": 1.02, "guest_bader_charge_e": 0.4, "sheet_bonds_opened": ["Mo–S from 2.35 to 3.01 Å", "Mo–S from 2.37 to 3.25 Å"], "largest_move_of_a_sheet_atom_A": 0.65, "cell_moment_muB": {"r²SCAN+rVV10": 2.0, "HSE06+rVV10": 2.0, "rev-vdW-DF2": 2.0, "RPBE": 2.0}, "highest_filled_and_lowest_empty_level_from_the_upper_vacuum_eV": {"r²SCAN+rVV10": [-5.71, -5.16], "HSE06+rVV10": [-6.02, -5.04]}, "energy_of_bending_the_sheet_alone_eV": 3.67}, "path": {"about": "From above to below, in r²SCAN+rVV10, without the finer mesh. Energies count from the landing from above, and the images' include the smearing's entropy.", "steps": [{"minimum_eV": 0.0, "height_A": 1.91, "nearest_neighbours_A": {"Mo": [2.48, 2.63, 2.83], "S": [2.59, 2.69]}}, {"hop": "climbed", "top_eV": 3.0, "images_height_A": [1.91, 1.41, 0.95, 0.35, 0.12, -0.33, -0.22, -0.43, -0.42], "images_eV": [0.0, 1.03, 2.41, 3.0, 2.35, 2.38, 2.48, 2.08, 1.66], "images_cell_moment_muB": [2.0, 2.0, 0.0, 2.0, 0.0, 0.0, 0.0, 0.0, 0.0], "its_dips_relaxed": [{"minimum_eV": 2.22, "height_A": 0.06, "nearest_neighbours_A": {"S": [2.33, 2.34, 2.42, 2.53], "Mo": [2.35, 2.43, 2.55, 3.12]}}]}, {"minimum_eV": 1.66, "height_A": -0.42, "nearest_neighbours_A": {"S": [2.26, 2.3, 2.43, 2.44], "Mo": [2.41, 2.66, 2.79, 3.09]}}, {"hop": "climbed", "top_eV": 3.01, "images_height_A": [-0.42, -0.52, -0.8, -1.12, -1.35, -1.63, -2.02, -2.56, -2.91], "images_eV": [1.66, 1.78, 2.09, 2.03, 2.23, 2.58, 3.01, 2.27, 2.2], "images_cell_moment_muB": [0.0, 0.0, 0.0, 0.0, 0.0, 0.0, 2.0, 2.0, 2.0], "its_dips_relaxed": [{"minimum_eV": 2.02, "height_A": -1.08, "nearest_neighbours_A": {"Mo": [2.18, 2.75, 2.85], "S": [2.22, 2.22, 2.54]}}]}, {"minimum_eV": 2.2, "height_A": -2.91, "nearest_neighbours_A": {"S": [2.27, 2.29, 2.29], "Mo": [2.9]}}, {"hop": "climbed", "top_eV": 2.94, "images_height_A": [-2.91, -3.11, -3.07, -2.8, -2.49], "images_eV": [2.2, 2.63, 2.94, 2.86, 2.64], "images_cell_moment_muB": [2.0, 2.0, 2.0, 2.0, 2.0]}, {"minimum_eV": 2.64, "height_A": -2.49, "nearest_neighbours_A": {"S": [2.21, 2.21, 2.23], "Mo": [3.01, 3.01, 3.02]}}, {"hop": "climbed", "top_eV": 2.84, "images_height_A": [-2.49, -2.8, -2.95, -2.89, -2.83], "images_eV": [2.64, 2.84, 2.71, 2.3, 2.04], "images_cell_moment_muB": [2.0, 2.0, 2.0, 2.0, 2.0]}, {"minimum_eV": 2.04, "height_A": -2.83, "nearest_neighbours_A": {"S": [2.24, 2.26, 2.27], "Mo": [2.82]}}], "crosses_this_far_from_the_axis_A": 1.8, "higher_paths_tops_eV": [3.54]}, "structures": {"about": "Cartesian positions in Å, from r²SCAN+rVV10, of the guest and of 24 of the sheet's atoms about its way.", "cell": [[14.276, 8.242, 0.0], [-14.276, 8.242, 0.0], [0.0, 0.0, 17.0]], "empty": ["Mo 2.29 -0.49 -0.14", "S 3.82 -1.36 1.50", "S 3.97 -1.36 -1.61", "S -3.85 1.38 1.53", "S -3.96 1.39 -1.58", "Mo -0.72 -0.41 -0.17", "S 0.77 -1.40 -1.71", "Mo -2.32 2.27 -0.09", "S -0.82 1.36 -1.71", "S -2.33 4.05 1.52", "S -2.41 4.12 -1.60", "Mo 0.72 2.22 -0.14", "S 2.13 1.23 1.49", "S 2.38 1.37 -1.64", "S 0.73 3.99 1.50", "S 0.81 4.11 -1.61", "Mo -2.32 -3.16 -0.01", "S -0.73 -4.03 1.53", "S -0.78 -4.13 -1.58", "Mo 0.80 -3.15 -0.09", "S 2.34 -4.04 1.52", "Mo -3.89 -0.43 -0.01", "S -2.17 -1.25 1.49", "S -2.34 -1.35 -1.62"], "landing_from_above": ["Ru -0.55 0.98 1.72", "Mo 2.28 -0.52 -0.14", "S 3.81 -1.38 1.50", "S 3.98 -1.36 -1.60", "S -3.84 1.37 1.54", "S -3.97 1.38 -1.58", "Mo -0.71 -0.45 -0.30", "S 0.83 -1.42 -1.80", "Mo -2.32 2.25 -0.09", "S -0.82 1.38 -1.77", "S -2.32 4.04 1.52", "S -2.40 4.13 -1.58", "Mo 0.74 2.25 -0.19", "S 2.03 1.18 1.52", "S 2.41 1.34 -1.64", "S 0.73 4.00 1.48", "S 0.80 4.17 -1.63", "Mo -2.31 -3.15 -0.02", "S -0.70 -4.00 1.51", "S -0.80 -4.14 -1.60", "Mo 0.82 -3.15 -0.15", "S 2.33 -4.03 1.50", "Mo -3.91 -0.43 -0.02", "S -2.13 -1.18 1.47", "S -2.41 -1.40 -1.68"], "landing_from_below": ["Ru 0.83 2.29 -2.93", "Mo 2.32 -0.51 -0.15", "S 3.84 -1.38 1.50", "S 4.00 -1.38 -1.61", "S -3.86 1.39 1.53", "S -3.99 1.40 -1.59", "Mo -0.74 -0.41 -0.20", "S 0.77 -1.39 -1.71", "Mo -2.35 2.29 -0.11", "S -0.88 1.35 -1.76", "S -2.35 4.04 1.52", "S -2.42 4.14 -1.61", "Mo 0.71 2.15 -0.12", "S 2.16 1.20 1.48", "S 2.43 1.33 -1.67", "S 0.72 3.96 1.47", "S 0.80 4.13 -1.62", "Mo -2.32 -3.15 -0.01", "S -0.72 -4.01 1.53", "S -0.77 -4.12 -1.57", "Mo 0.81 -3.13 -0.09", "S 2.34 -4.03 1.52", "Mo -3.90 -0.42 -0.02", "S -2.17 -1.24 1.49", "S -2.36 -1.36 -1.63"], "top_of_the_path": ["Ru -1.01 -0.43 -2.26", "Mo 2.38 -0.49 -0.16", "S 3.85 -1.37 1.52", "S 4.07 -1.37 -1.60", "S -3.81 1.37 1.43", "S -4.02 1.42 -1.64", "Mo -0.39 -0.52 -0.10", "S 1.04 -1.51 -1.85", "Mo -2.32 2.32 -0.19", "S -0.81 1.78 -2.00", "S -2.32 4.01 1.50", "S -2.44 4.21 -1.62", "Mo 0.71 2.27 -0.19", "S 2.10 1.23 1.46", "S 2.42 1.40 -1.65", "S 0.71 3.98 1.49", "S 0.84 4.19 -1.61", "Mo -2.36 -3.19 -0.11", "S -0.75 -3.98 1.47", "S -0.78 -4.17 -1.62", "Mo 0.83 -3.17 -0.13", "S 2.33 -4.03 1.52", "Mo -3.97 -0.44 -0.13", "S -2.17 -1.23 1.28", "S -2.82 -1.63 -1.95"]}, "run_times": ["relaxation with r²SCAN+rVV10 in our DFT code (3 atoms): 6 s on 8 vCPUs (AMD EPYC).", "starting structures, relaxed by the learned potential PET-MAD-S 1.6 (79 atoms): 52 s on 4 vCPUs (AMD EPYC).", "r²SCAN+rVV10 relaxations in our DFT code, with searches for lower electronic states, 32 runs (79 to 80 atoms): 93 to 419 s each on 16 vCPUs (AMD EPYC).", "a search for resting places and paths, by the learned potential PET-MAD-S 1.6 (80 atoms): 1,198 s on 8 vCPUs (Intel Xeon).", "r²SCAN+rVV10 climbing elastic band in our DFT code, with a search for lower electronic states at its top, 6 runs (80 atoms): 601 to 2,736 s each on 16 vCPUs (AMD EPYC).", "single points in our DFT code, with searches for lower electronic states, by r²SCAN+rVV10, rev-vdW-DF2, RPBE, 5 runs (1 to 80 atoms): 30 to 432 s each on 16 vCPUs (AMD EPYC).", "HSE06+rVV10 single point in our DFT code, started from r²SCAN+rVV10's, with searches for lower electronic states, 5 runs (1 to 80 atoms): 26 to 68 s each on one H200.", "single points in our DFT code, with searches for lower electronic states, by r²SCAN+rVV10 (79 atoms): 145 s on 16 vCPUs (AMD EPYC).", "r²SCAN+rVV10 relaxation of the solid metal in our DFT code (2 atoms): 10 s on 8 vCPUs (AMD EPYC)."]}